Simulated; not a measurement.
{"formula": "CeAm5N6", "space_group": "C2/m", "property": "Bader charges", "method": {"name": "r²SCAN, with Bader's analysis of the density", "program": "our DFT code", "known_error": "In our tests on over 100 crystals, our DFT code's and VASP's mean charges of an element differed by 0.01 e in the median, and by about 0.3 e at most, in perchlorates, where our DFT code's match a calculation with all the electrons."}, "notes": ["A Bader charge is not an oxidation state: in a salt it's usually smaller, and in an alloy it also counts how the atoms share the space.", "Our own script averages the atoms' charges, and gives any maximum of the density on a bond between two like atoms of a non-metal or metalloid to those atoms.", "Electrons between the atoms, as in an electride, count as an atom's unless the density has a maximum there.", "The values leave out spin–orbit coupling.", "The remaining notes are on the crystal's structure and ground state.", "Nearly all the compounds of Am from which the hull is built are copies of like elements' compounds, so a missing competing phase is likelier than usual.", "r²SCAN leaves the 4f electron of trivalent Ce at the Fermi level, which can make an insulator a metal. A partly filled 4f shell has several states in r²SCAN, and a calculation can end in one that is up to 0.1 eV per atom above the lowest.", "A partly filled 5f shell has several states in r²SCAN, and a calculation can end in one that is up to 0.1 eV per atom above the lowest, with another gap and another ranking of the magnetic orders. In our tests, r²SCAN's volumes for metals with moments on americium ran from 4 to 15% too large. In our tests against measurement, r²SCAN bound trivalent americium too weakly, by about 0.8 eV for each Am atom, and tetravalent by 0.4. So it can make americium divalent where it really isn't.", "The ground state's moments on americium are the spins alone, without the orbital moments that spin–orbit coupling brings. In trivalent americium, the usual kind, the orbital moment cancels the spin, so americium may really have no moment.", "DFT can miss strong correlation in the 5f bands of americium, so the real states at the Fermi level may be quite different.", "r²SCAN can give a metal moments that are too large, or that the real one lacks, and can choose the wrong order."], "caution": "The crystal's structure or ground state is in some doubt; see the notes after the results.", "values": {"mean_charges_e": {"Ce": 1.87, "Am": 1.62, "N": -1.66}, "mean_basin_volumes_Å3": {"Ce": 17.2, "Am": 18.2, "N": 13.6}}, "structure": {"cell": {"a": 6.143, "b": 10.641, "c": 6.15, "beta": 109.39}, "sites": [["Ce", "2a", 0, 0, 0], ["Am", "2d", 0, 0.5, 0.5], ["Am", "4g", 0, 0.3334, 0], ["Am", "4h", 0, 0.1681, 0.5], ["N", "4i", 0.2465, 0, 0.749], ["N", "8j", 0.2476, 0.1661, 0.246]], "relaxed_in": "r²SCAN", "starting_structure": "a guess, made by putting other elements into another crystal's structure, with its cell estimated from like compounds, by learned potentials and a fit to DFT's volumes"}, "ground_state": {"method": "r²SCAN", "program": "our DFT code", "energy_above_hull_meV_per_atom": 3, "magnetic_order": "ferromagnetic"}, "notes_on_the_results": {"notes": ["The remaining notes are on the crystal's structure and ground state.", "Spin–orbit coupling takes the ground state's density of states at the Fermi level from 0.70 to 1.18 per eV per atom. So large a change may come from a sharp peak, and is then unreliable."]}, "run_times": {"this_property": ["Our DFT code, r²SCAN single point with Bader charges (12 atoms, 8×8×8 k-mesh, spin-polarised): 3.9 min on 16 vCPUs (Intel Xeon)."]}}